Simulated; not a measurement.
{"formula": "H14SiC4N2F6", "space_group": "P-1", "property": "Bader charges", "method": {"name": "r²SCAN+rVV10, with Bader's analysis of the density", "program": "our DFT code", "known_error": "In our tests on over 100 crystals, our DFT code's and VASP's mean charges of an element differed by 0.01 e in the median, and by about 0.3 e at most, in perchlorates, where our DFT code's match a calculation with all the electrons."}, "notes": ["Sites are numbered by element in the order of the structure's list, and are given only where an element's atoms differ by 0.05 e or more.", "A Bader charge is not an oxidation state: in a salt it's usually smaller, and in an alloy it also counts how the atoms share the space.", "Our own script averages the atoms' charges, and gives any maximum of the density on a bond between two like atoms of a non-metal or metalloid to those atoms.", "The remaining notes are on the crystal's structure and ground state.", "In a crystal of molecules, the gap in r²SCAN+rVV10 was typically 35 to 45% narrower than by G₀W₀ in our tests."], "values": {"mean_charges_e": {"N": -1.12, "H": 0.24, "Si": 3.41, "C": 0.16, "F": -0.87}, "charges_of_unlike_sites_e": {"H1": 0.51, "H2": 0.01, "H3": 0.05, "H4": 0.51, "H5": 0.06, "H6": 0.5, "H7": 0.07, "C1": 0.02, "C2": 0.31}, "mean_basin_volumes_Å3": {"N": 11.3, "H": 4.7, "Si": 2.3, "C": 8.0, "F": 14.4}}, "structure": {"cell": {"a": 5.581, "b": 5.689, "c": 7.637, "alpha": 86.73, "beta": 82.79, "gamma": 62.13}, "sites": [["N", "2i", 0.2962, 0.3502, 0.1797], ["H", "2i", 0.1101, 0.3731, 0.1537], ["H", "2i", 0.151, 0.6667, 0.4628], ["H", "2i", 0.2205, 0.4181, 0.6254], ["H", "2i", 0.3029, 0.5266, 0.1542], ["H", "2i", 0.3298, 0.0821, 0.3834], ["H", "2i", 0.4422, 0.2093, 0.0946], ["H", "2i", 0.4447, 0.778, 0.6246], ["Si", "1a", 0, 0, 0], ["C", "2i", 0.1463, 0.4786, 0.4961], ["C", "2i", 0.3457, 0.266, 0.3653], ["F", "2i", 0.1518, 0.7187, 0.8749], ["F", "2i", 0.1781, 0.1285, 0.8715], ["F", "2i", 0.2589, 0.86, 0.1306]], "relaxed_in": "r²SCAN+rVV10", "starting_structure": "a measured one from the Crystallography Open Database"}, "ground_state": {"method": "r²SCAN+rVV10", "program": "our DFT code", "energy_above_hull_meV_per_atom": 48, "magnetic_order": "none"}, "notes_on_the_results": {"notes": ["The remaining notes are on the crystal's structure and ground state.", "Its volume ends 8% smaller than in the measured structure from which it began. The calculation leaves out thermal and zero-point expansion."]}, "run_times": {"this_property": ["Our DFT code, r²SCAN+rVV10 single point with Bader charges (27 atoms, 196 k-points): 19 s on 16 vCPUs (AMD EPYC)."]}}